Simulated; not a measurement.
{"formula": "Y5PtGa2", "space_group": "Pbam", "property": "relaxed structure and formation energy", "method": {"name": "r²SCAN", "program": "dft", "known_error": "On alloys and other crystals with few anions or none in our tests, it missed measured formation enthalpies by 0.05 eV per atom and volumes by 1.5% on average. Its competing phases and elements may have used any of our builds. Put on one zero, their energies agreed within 0.13 meV per atom in nine of ten, but about one magnetic run in fifty ended in another state."}, "notes": ["A learned potential took the relaxation's first steps, and DFT finished it. No distortion of lower symmetry was looked for, except any that an order of spins or orbitals brings, so the crystal may be unstable against one.", "The values with spin–orbit coupling rest on a further run, with no atom moved. All the others leave it out.", "The hull is built from a list of measured and predicted phases of these elements, in the same method. Most of those were relaxed by a learned potential and then loosely by DFT, which in a few left the potential's cell as it was.", "In our tests the cohesive energies of 22 transition metals missed by 0.4 eV per atom on average, and a compound carries its elements' errors in proportion.", "The states at the Fermi level are averaged over about 0.1 eV.", "A label such as Y1 counts that element's sites, in the structure's order.", "The formation energy is relative to hcp Y (ferromagnetic in r²SCAN, unlike the real metal; the moments lower that metal by about 40 meV per Y atom), fcc Pt and α-Ga.", "Our list of phases has no other structure of this formula, so none was compared."], "values": {"formation_energy_eV_per_atom": -0.733, "energy_above_hull_meV_per_atom": 50, "cohesive_energy_eV_per_atom": 4.73, "band_gap_eV": 0.0, "states_at_fermi_level_per_eV_per_atom": 0.64, "unenhanced_sommerfeld_coefficient_mJ_per_K2_per_mol_of_atoms": 1.5, "density_g_per_cm3": 6.3, "volume_Å3_per_atom": 25.66, "magnetic_order": "none", "formation_energy_with_spin_orbit_eV_per_atom": -0.731, "band_gap_with_spin_orbit_eV": 0.0, "states_at_fermi_level_with_spin_orbit_per_eV_per_atom": 0.65, "dimensions_of_bonding": 3, "is_polar": false, "nearest_neighbours_Å": {"Y–Pt": 2.83, "Y–Ga": 3.01}, "neighbours": {"Y1": "4 Ga at 3.11 Å, 8 Y (4 at 3.41, 2 at 3.63 and 2 at 3.71 Å) and 2 Pt at 3.67 Å", "Y2": "1 Pt at 2.86 Å, 4 Ga (2 at 3.10 and 2 at 3.17 Å) and 8 Y at 3.60 to 3.78 Å", "Y3": "2 Pt at 2.83 Å, 3 Ga (1 at 3.01, 1 at 3.20 and 1 at 3.56 Å) and 5 Y (1 at 3.35, 2 at 3.41 and 2 at 3.60 Å)", "Pt": "8 Y (4 at 2.83, 2 at 2.86 and 2 at 3.67 Å)", "Ga": "9 Y at 3.01 to 3.56 Å"}, "lowest_mixture_of_other_formulas": [{"formula": "Y3Ga2", "space_group": "I4/mcm", "share_of_atoms": 0.625, "formation_energy_eV_per_atom": -0.653, "structure_is_from": "the Materials Project"}, {"formula": "Y2Pt", "space_group": "Pnma", "share_of_atoms": 0.375, "formation_energy_eV_per_atom": -0.998, "structure_is_from": "the Materials Project"}], "energy_above_that_mixture_meV_per_atom": 50}, "structure": {"cell": {"a": 7.336, "b": 12.278, "c": 4.557}, "sites": [["Y", "2a", 0, 0, 0], ["Y", "4g", 0.1572, 0.2873, 0], ["Y", "4h", 0.183, 0.5814, 0.5], ["Pt", "2c", 0, 0.5, 0], ["Ga", "4h", 0.067, 0.8326, 0.5]], "relaxed_in": "r²SCAN", "before_relaxation": {"source": "a guess, made by putting other elements into a known structure and scaling its cell", "space_group": "Pbam", "cell": {"a": 7.515, "b": 11.901, "c": 4.633}, "sites": [["Y", "2a", 0, 0, 0], ["Y", "4g", 0.1392, 0.2944, 0], ["Y", "4h", 0.1794, 0.5789, 0.5], ["Pt", "2c", 0, 0.5, 0], ["Ga", "4h", 0.0804, 0.8369, 0.5]]}}, "notes_on_the_results": {"notes": ["No lower state came from starting with parallel or opposed spins."]}, "run_times": {"relaxation_and_ground_state": ["The learned potential PET-MAD, first guess at the structure, which DFT may not use (16 atoms): 12 s on 4 vCPUs (AMD EPYC).", "r²SCAN single point, 2 runs (16 atoms): 24 s (96 k-points, light settings) and 43 s (30 k-points, spin-polarised) on 4 vCPUs (Intel Xeon).", "r²SCAN single point, 9 runs (16 atoms): from 13 s to 51 s (both of those: 96 k-points, spin-polarised, light settings) on 16 vCPUs, summing to 4.4 min.", "r²SCAN relaxation (16 atoms, 120 k-points, 6 steps): 13 s on 16 vCPUs (AMD EPYC).", "r²SCAN single point with band energies (16 atoms, 112 k-points, bands at 126 k-points): 13 s on 16 vCPUs (Intel Xeon).", "r²SCAN single point with density of states (16 atoms, 48 k-points, 384-point k-mesh for the density of states): 19 s on 16 vCPUs (Intel Xeon).", "r²SCAN+SOC single point with density of states (16 atoms, 48 k-points, 384-point k-mesh for the density of states): 37 s on 16 vCPUs (AMD EPYC).", "Together these used 98 vCPU-minutes."]}}